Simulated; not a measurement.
{"formula": "Sc8As3P3S", "space_group": "R-3m", "property": "Bader charges", "method": {"name": "r²SCAN, with Bader's analysis of the density", "program": "our DFT code", "known_error": "In our tests on over 100 crystals, our DFT code's and VASP's mean charges of an element differed by 0.01 e in the median, and by about 0.3 e at most, in perchlorates, where our DFT code's match a calculation with all the electrons."}, "notes": ["Sites are numbered by element in the order of the structure's list, and are given only where an element's atoms differ by 0.05 e or more.", "A Bader charge is not an oxidation state: in a salt it's usually smaller, and in an alloy it also counts how the atoms share the space.", "Our own script averages the atoms' charges, and gives any maximum of the density on a bond between two like atoms of a non-metal or metalloid to those atoms.", "Electrons between the atoms, as in an electride, count as an atom's unless the density has a maximum there."], "values": {"mean_charges_e": {"Sc": 1.57, "As": -1.78, "P": -1.9, "S": -1.51}, "charges_of_unlike_sites_e": {"Sc1": 1.67, "Sc2": 1.53}, "mean_basin_volumes_Å3": {"Sc": 12.8, "As": 30.2, "P": 28.5, "S": 24.8}}, "structure": {"cell": {"a": 7.528, "c": 18.535}, "sites": [["Sc", "6c", 0, 0, 0.2527], ["Sc", "18h", 0.1664, 0.8336, 0.5862], ["As", "9d", 0.5, 0, 0.5], ["P", "9e", 0.5, 0, 0], ["S", "3a", 0, 0, 0]], "relaxed_in": "r²SCAN", "starting_structure": "a calculated one from the Alexandria database"}, "ground_state": {"method": "r²SCAN", "program": "our DFT code", "energy_above_hull_meV_per_atom": 50, "magnetic_order": "none"}, "run_times": {"this_property": ["Our DFT code, r²SCAN single point with Bader charges (15 atoms, 7×7×7 k-mesh): 11 s on 16 vCPUs (AMD EPYC)."]}}